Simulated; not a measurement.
{"formula": "LaTiTeO6", "space_group": "P312", "property": "band gap", "method": {"name": "HSE06, without phonons or spin–orbit coupling", "program": "dft", "known_error": "We have no test on such magnets, and in our tests on 44 magnetic insulators of 3d metals HSE06 missed the measured gap by 0.7 eV on average."}, "notes": ["Whether the gap is direct is judged in the zone of the magnetic cell, which is twice as large as the crystal's primitive cell and folds its bands.", "HSE06 with spin–orbit coupling isn't set up here for magnets.", "Spin–orbit coupling, which is left out, may change this gap.", "The remaining notes are on the crystal's structure and ground state.", "Without a U, r²SCAN can turn an insulating oxide or halide with moments into a metal.", "r²SCAN can give a metal moments that are too large, or that the real one lacks, and can choose the wrong order."], "structure": {"cell": {"a": 5.293, "c": 5.161}, "sites": [["La", "1a", 0, 0, 0], ["Ti", "1d", "1/3", "2/3", 0.5], ["Te", "1f", "2/3", "1/3", 0.5], ["O", "6l", 0.0039, 0.3735, 0.2879]], "relaxed_in": "r²SCAN", "starting_structure": "a calculated one from the Alexandria database"}, "values": {"band_gap_eV": 0.59, "gap_type": "indirect", "least_direct_gap_eV": 0.98, "band_gap_with_spin_orbit_eV": null, "sizes_of_the_largest_moments_within_atomic_spheres_μB": {"Ti": 0.17, "Te": 0.12}}, "ground_state": {"method": "r²SCAN", "program": "dft", "energy_above_hull_meV_per_atom": 112, "band_gap_eV": 0.0, "band_gap_with_spin_orbit_eV": 0.0, "magnetic_order": "antiferromagnetic"}, "notes_on_the_results": {"notes": ["The structure was relaxed as a metal's, since r²SCAN leaves it no gap."]}, "run_times": {"this_property": ["HSE06 single point with band energies, 3 runs (18 atoms, 75 k-points, spin-polarised): from 1.7 min (bands at 6 k-points) to 2.3 min (bands at 11 k-points) on 16 vCPUs (AMD EPYC), summing to 6.2 min.", "PBEsol+U single point, 2 runs (18 atoms, 12 k-points, spin-polarised): 7 to 8 s each on 4 vCPUs (AMD EPYC).", "PBEsol+U search for the lowest filling of the orbitals (18 atoms, 12 k-points, spin-polarised, light settings): 12 s on 4 vCPUs (AMD EPYC).", "Together these used 1.7 vCPU-hours."]}}